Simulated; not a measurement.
{"formula": "Sr2Ag4Zn3Al", "space_group": "P-4m2", "property": "relaxed structure and formation energy", "method": {"name": "r²SCAN", "program": "dft", "known_error": "On alloys and other crystals with few anions or none in our tests, it missed measured formation enthalpies by 0.05 eV per atom and volumes by 1.5% on average. Its competing phases and elements may have used any of our builds. Put on one zero, their energies agreed within 0.13 meV per atom in nine of ten, but about one magnetic run in fifty ended in another state."}, "notes": ["A learned potential took the relaxation's first steps, and DFT finished it. No distortion of lower symmetry was looked for, except any that an order of spins or orbitals brings, so the crystal may be unstable against one.", "The hull is built from a list of measured and predicted phases of these elements, in the same method. Most of those were relaxed by a learned potential and then loosely by DFT, which in a few left the potential's cell as it was.", "In our tests the cohesive energies of 22 transition metals missed by 0.4 eV per atom on average, and a compound carries its elements' errors in proportion.", "The states at the Fermi level are averaged over about 0.1 eV.", "A label such as Ag1 counts that element's sites, in the structure's order.", "The formation energy is relative to fcc Sr (ferromagnetic in r²SCAN, unlike the real metal; the moments lower that metal by about 8 meV per Sr atom), fcc Ag, hcp Zn and fcc Al.", "Our list of phases has no other structure of this formula, so none was compared."], "structure": {"cell": {"a": 4.494, "c": 10.772}, "sites": [["Sr", "2g", 0, 0.5, 0.2479], ["Ag", "1a", 0, 0, 0], ["Ag", "1b", 0.5, 0.5, 0], ["Ag", "2g", 0, 0.5, 0.63], ["Zn", "1c", 0.5, 0.5, 0.5], ["Zn", "2g", 0, 0.5, 0.8725], ["Al", "1d", 0, 0, 0.5]], "relaxed_in": "r²SCAN", "before_relaxation": {"source": "a calculated one from the Alexandria database", "space_group": "P-4m2", "cell": {"a": 4.61, "c": 10.576}, "sites": [["Sr", "2g", 0, 0.5, 0.2485], ["Ag", "1a", 0, 0, 0], ["Ag", "1b", 0.5, 0.5, 0], ["Ag", "2g", 0, 0.5, 0.6254], ["Zn", "1c", 0.5, 0.5, 0.5], ["Zn", "2g", 0, 0.5, 0.8728], ["Al", "1d", 0, 0, 0.5]]}}, "values": {"formation_energy_eV_per_atom": -0.212, "energy_above_hull_meV_per_atom": 56, "cohesive_energy_eV_per_atom": 2.52, "band_gap_eV": 0.0, "states_at_fermi_level_per_eV_per_atom": 0.43, "unenhanced_sommerfeld_coefficient_mJ_per_K2_per_mol_of_atoms": 1.01, "density_g_per_cm3": 6.33, "volume_Å3_per_atom": 21.76, "magnetic_order": "none", "dimensions_of_bonding": 3, "is_polar": false, "nearest_neighbours_Å": {"Ag–Zn": 2.61, "Ag–Al": 2.65, "Sr–Zn": 3.43}, "neighbours": {"Sr": "6 Zn (4 at 3.43 and 2 at 3.52 Å), 8 Ag (4 at 3.44 and 4 at 3.49 Å) and 2 Al at 3.52 Å", "Ag1 and Ag2": "4 Zn at 2.63 Å, 4 Ag at 3.18 Å and 4 Sr at 3.49 Å [distorted cuboctahedron]", "Ag3": "3 Zn (1 at 2.61 and 2 at 2.65 Å), 2 Al at 2.65 Å and 4 Sr at 3.44 Å", "Zn1": "4 Ag at 2.65 Å, 4 Al at 3.18 Å and 4 Sr at 3.52 Å", "Zn2": "5 Ag (1 at 2.61 and 4 at 2.63 Å) and 4 Sr at 3.43 Å", "Al": "4 Ag at 2.65 Å, 4 Zn at 3.18 Å and 4 Sr at 3.52 Å"}, "lowest_mixture_of_other_formulas": [{"formula": "Sr2Ag6Al3", "space_group": "R-3c", "share_of_atoms": 0.367, "formation_energy_eV_per_atom": -0.286, "structure_is_by_analogy": true}, {"formula": "SrAg2", "space_group": "Imma", "share_of_atoms": 0.3, "formation_energy_eV_per_atom": -0.287, "structure_is_from": "the Materials Project"}, {"formula": "Sr4Zn51", "space_group": "R-3", "share_of_atoms": 0.237, "formation_energy_eV_per_atom": -0.219, "structure_is_from": "the Materials Project"}, {"formula": "SrZn5", "space_group": "Pnma", "share_of_atoms": 0.097, "formation_energy_eV_per_atom": -0.26, "structure_is_from": "the Materials Project"}], "energy_above_that_mixture_meV_per_atom": 56}, "notes_on_the_results": {"notes": ["No lower state came from starting with parallel spins."]}, "run_times": {"relaxation_and_ground_state": ["The learned potential PET-MAD, first guess at the structure, which DFT may not use (10 atoms): 16 s on 4 vCPUs (AMD EPYC).", "r²SCAN single point, 5 runs (10 atoms): from 17 s (75 k-points, spin-polarised) to 47 s (384 k-points) on 4 vCPUs (Intel Xeon), summing to 2.1 min.", "r²SCAN relaxation (10 atoms, 192 k-points, 4 steps): 11 s on 16 vCPUs (Intel Xeon).", "r²SCAN single point with band energies (10 atoms, 196 k-points, bands at 121 k-points): 32 s on 16 vCPUs (Intel Xeon).", "Together these used 21 vCPU-minutes."]}}